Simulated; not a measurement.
{"formula": "La3SiTe2", "space_group": "Fddd", "property": "plasma frequency and Fermi velocity", "method": {"name": "r²SCAN+rVV10", "program": "The DFT code and BoltzTraP2 26.3.1", "known_error": "In our tests on 28 metals, its plasma frequencies missed the measured ones by 13% in the median and were mostly too high, most of all in the magnets Fe and FeSn, at 1.7 and 2.6 times the measured."}, "notes": ["BoltzTraP2 interpolated the bands from 903 irreducible k-points. The sums over the Fermi surface are at 300 K, without spin–orbit coupling. The plasma frequency is Drude's, unscreened. All electrons are taken to have one mean free path λ, which isn't calculated. Correlations that make electrons heavier are left out."], "structure": {"origin_choice": 2, "cell": {"a": 9.098, "b": 12.803, "c": 27.029}, "sites": [["La", "16e", 0.3521, 0.125, 0.125], ["La", "32h", 0.1142, 0.3645, 0.2125], ["Si", "16g", 0.125, 0.125, 0.0414], ["Te", "16g", 0.125, 0.125, 0.3776], ["Te", "16g", 0.125, 0.125, 0.5443]], "relaxed_in": "r²SCAN+rVV10", "starting_structure": "a calculated one from the Alexandria database"}, "values": {"plasma_frequency_eV": 2.95, "rms_fermi_velocity_1e5_m_per_s": 5.4, "resistivity_times_mean_free_path_1e-16_ohm_m2": 31.6, "lowest_plasma_frequency_eV": 2.85, "highest_plasma_frequency_eV": 3.06, "resistivity_times_mean_free_path_along_best_axis_1e-16_ohm_m2": 29.1, "resistivity_times_mean_free_path_along_worst_axis_1e-16_ohm_m2": 35.2}, "ground_state": {"method": "r²SCAN+rVV10", "program": "dft", "energy_above_hull_meV_per_atom": 0, "magnetic_order": "none"}, "notes_on_the_results": {"notes": ["The plasma frequency is 3.06 eV along b, 2.93 along a and 2.85 along c, with a root mean square of 2.95. On their own k-mesh, these sums have 0.37 states per eV and atom at the Fermi level.", "The resistivity times λ is 29.1 × 10⁻¹⁶ Ω m² along b, 31.0 along a and 35.2 along c, with a harmonic mean of 31.6."]}, "run_times": {"this_property": ["r²SCAN+rVV10 single point with band energies, 9 runs (24 atoms, 75 k-points): from 30 s (bands at 26 k-points) to 4.4 min (bands at 903 k-points) on 16 vCPUs, summing to 19 min.", "BoltzTraP2, band interpolation and Boltzmann transport, 5 runs (24 atoms, 8 bands): from 2 s (26 irreducible k-points) to 5 s (903 irreducible k-points) on 4 vCPUs (Intel Xeon), summing to 14 s.", "Together these used 5.1 vCPU-hours."]}}